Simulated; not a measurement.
{"formula": "Hf4W2Al3C3", "space_group": "C2/c", "property": "Bader charges", "method": {"name": "r²SCAN, with Bader's analysis of the density", "program": "our DFT code", "known_error": "In our tests on over 100 crystals, our DFT code's and VASP's mean charges of an element differed by 0.01 e in the median, and by about 0.3 e at most, in perchlorates, where our DFT code's match a calculation with all the electrons."}, "notes": ["A Bader charge is not an oxidation state: in a salt it's usually smaller, and in an alloy it also counts how the atoms share the space.", "Our own script averages the atoms' charges, and gives any maximum of the density on a bond between two like atoms of a non-metal or metalloid to those atoms.", "Electrons between the atoms, as in an electride, count as an atom's unless the density has a maximum there.", "The values leave out spin–orbit coupling."], "structure": {"cell": {"a": 9.469, "b": 5.477, "c": 14.226, "beta": 102.92}, "sites": [["Hf", "8f", 0.1146, 0.0803, 0.0947], ["Hf", "8f", 0.217, 0.086, 0.4053], ["W", "8f", 0.0591, 0.4138, 0.9185], ["Al", "4e", 0, 0.872, 0.25], ["Al", "8f", 0.1446, 0.4398, 0.249], ["C", "4c", 0.25, 0.25, 0], ["C", "8f", 0.0821, 0.2537, 0.5]], "relaxed_in": "r²SCAN", "starting_structure": "a calculated one from the Open Quantum Materials Database"}, "values": {"mean_charges_e": {"Hf": 1.56, "W": 0.14, "Al": -0.23, "C": -1.95}, "mean_basin_volumes_Å3": {"Hf": 13.6, "W": 18.5, "Al": 18.0, "C": 11.5}}, "ground_state": {"method": "r²SCAN", "program": "our DFT code", "energy_above_hull_meV_per_atom": 92, "magnetic_order": "none"}, "run_times": {"this_property": ["Our DFT code, r²SCAN single point with Bader charges (24 atoms, 243 k-points): 64 s on 16 vCPUs (Intel Xeon)."]}}